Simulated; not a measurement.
{"formula": "LaMg3Co8", "space_group": "R3m", "property": "magnetocrystalline anisotropy and orbital moments", "method": {"name": "r²SCAN with spin–orbit coupling, in the projected form, by second variation, summed by tetrahedra, without the spins' canting", "program": "dft", "known_error": "On 20 ferromagnetic metals in our tests, given their measured structures and orders, it had the measured easy direction for 16 and the anisotropy constant within a factor of two for 10, but another order can reverse its sign. r²SCAN has no unique form for spins that can tilt. On 60 random magnets with small cells, in the DFT code but with smearing, older PAW data and coarser k-meshes, the spin–orbit part in its multicollinear form, which we trust less, differed from the projected form's by a median of 21%, and had the other sign for 6."}, "notes": ["The anisotropy field is 2K/M, the magnetic hardness is √(K/μ₀M²), and the bound on the energy product is for a coercivity as large as that field.", "The anisotropy is for 0 K, and includes the dipolar energy. We haven't tested the orbital moments against measurements.", "An element's sites are numbered as they come in the structure.", "The remaining notes are on the crystal's structure and ground state.", "r²SCAN puts the magnetic metals Cr, Fe and Co too low in energy beside many of their compounds, so one that has been made can seem unstable, most of all where that element is among its competing phases.", "r²SCAN can give a metal moments that are too large, or that the real one lacks, and can choose the wrong order."], "values": {"anisotropy_constant_MJ_per_m3": 1.08, "anisotropy_energy_meV_per_magnetic_atom": 0.14, "easy_axis": "c", "direction_is_clear_of_the_k_point_error": true, "anisotropy_field_T": 3.4, "magnetic_hardness_parameter": 1.44, "bound_on_the_energy_product_kJ_per_m3": 129, "spin_magnetisation_T": 0.81, "orbital_moments_μB": {"spins along c": {"La": -0.014, "Co1": 0.11, "Co2": 0.109, "Co3": 0.091, "Co4": 0.093}, "spins along a": {"La": -0.019, "Co1": 0.091, "Co2": 0.081, "Co3": 0.09, "Co4": 0.083}}}, "structure": {"cell": {"a": 4.917, "c": 24.688}, "sites": [["La", "3a", 0, 0, 0], ["Mg", "3a", 0, 0, 0.1298], ["Mg", "3a", 0, 0, 0.5001], ["Mg", "3a", 0, 0, 0.6168], ["Co", "3a", 0, 0, 0.3141], ["Co", "3a", 0, 0, 0.8159], ["Co", "9b", 0.1644, 0.8356, 0.4023], ["Co", "9b", 0.1717, 0.8283, 0.8932]], "relaxed_in": "r²SCAN", "starting_structure": "a calculated one from the Alexandria database"}, "ground_state": {"method": "r²SCAN", "program": "dft", "energy_above_hull_meV_per_atom": 106, "magnetic_order": "ferromagnetic"}, "notes_on_the_results": {"notes": ["Spin–orbit coupling is added to the collinear state by second variation. In r²SCAN the spin moments within atomic spheres are La −0.25, Mg1 −0.10, Mg2 −0.11, Mg3 −0.09, Co1 1.61, Co2 1.83, Co3 1.77, Co4 1.79 μB.", "The easy axis is c. Spins at right angles to it, along a, cost 0.145 meV per magnetic atom more, so K = 1.08 MJ/m³, to within about 0.07 from the k-points and how they are summed.", "In meV per magnetic atom, the energy along a less that along c is made of +0.128 from spin–orbit coupling in second variation with smearing, +0.018 from removing the smearing and −0.002 from the dipolar fields between the atoms (without a sample's shape). Half the change in each element's spin–orbit energy is La +0.006, Mg +0.000, Co +0.121. That splits what two elements cause together equally between them, and would add up to the first part if second order were exact.", "Orbital moments are means over a site's atoms, projected on orthogonalised (Löwdin) atomic orbitals, in second variation, and positive where parallel to the atom's spin.", "The dipolar part is summed over the spin density of the run without spin–orbit coupling. It leaves out each atom's field on itself, taking an atom to be all the points that lie nearest to it.", "In its projected form, r²SCAN sees the spin density only along the direction that is being tested, so a tilt of the spins away from that direction has no exchange field. Symmetry lets the spins cant when they lie along some of these directions. The projected form leaves out the energy of that canting, which can exceed the whole anisotropy, and reverse its sign.", "By the DFT code's own check, the state without spin–orbit coupling may be unstable. No lower one was sought, and it could have another anisotropy.", "The finest k-mesh has 6,912 points. The directions' energies are summed on it by tetrahedra, which have no smearing but converge more slowly with the k-mesh. The density, the spin and orbital moments and the elements' shares have a Gaussian smearing of 0.1 eV. The PAW data and the cutoff, of 561 eV, are the defaults of the DFT code."]}, "run_times": {"this_property": ["r²SCAN single point (12 atoms, 256 k-points, spin-polarised): 71 s on 4 vCPUs (Intel Xeon).", "NumPy and SciPy, dipolar sum over the spin density: 10 s on 4 vCPUs (Intel Xeon).", "r²SCAN single point with force-theorem magnetic anisotropy, continued from the converged state, 2 runs (12 atoms, 256 k-points, spin-polarised): 11 min (2,048-point k-mesh for the non-self-consistent bands) and 44 min (6,912-point k-mesh for the non-self-consistent bands) on 4 vCPUs (Intel Xeon).", "Together these used 3.7 vCPU-hours."]}}